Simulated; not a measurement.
{"material": "amorphous SiO₂/largely crystalline HfO₂ with an oxide layer of 50% Be and 50% Ga", "family": "dipole layers between amorphous silica and largely crystalline hafnia", "design": {"dopant": "Be", "codopant": "Ga", "share": 50}, "added_cations_1e14_per_cm2": {"Be": 3.63, "Ga": 3.63}, "method": "Learned potentials made this structure. NEP89 quenched the two films, and PET-MAD relaxed them, and then, with every mass set to 25 u, melted the middle of the stack at 5000 K, held it at 3200 K for 4.5 ps, cooled it to 1400 K in 9 ps and then to 100 K, and relaxed it. r²SCAN at 500 eV (PAW, Γ point, dipole correction) then relaxed it for up to 12 steps, towards 0.12 eV/Å. Atoms tagged 0 stayed where the potentials put them, and those tagged 2 moved as one body. The undoped stacks' and crystalline oxides' values were calculated beforehand in the DFT code, with the same PAW files. A threshold shift is the vacuum step of a blank, which is the same stack with a layer of HfO₂, less this stack's.", "check_against_measurements": "This method missed its check: for six elements, differences between mean shifts were 0.32 V off, where 0.25 was allowed and predicting no change gives 0.44. That supports a large change's direction, and not its size. The other quantities are unchecked. No measured shift was compared for Be. No measured shift was compared for Ga.", "limits": "There is no silicon channel, gate metal or fixed charge, and the layer was put at the interface by hand. The potentials have no explicit long-range electrostatics. PET-MAD's energies favour large dipoles more than r²SCAN's do, so it probably exaggerates differences between layers. The slab's free faces can set its gap. The melt's height is fixed by an assumed volume for each oxide, which the added thickness mostly repeats.", "note": "This is one small glass. Its step scatters from glass to glass by 0.6 to 1.2 V, depending on the layer, so only the mean of many is a prediction. A state's shares are as the DFT code divides it among the atoms, and another division would give other shares.", "zero_of_the_shifts": "The blank only adds HfO₂ to HfO₂, which should shift nothing, yet its vacuum step lies 0.26 ± 0.05 V from that of the stack with no layer, for an unknown cause. So the zero of these shifts is unsure by about that much, and those from the blank were mostly more negative than the measured ones.", "threshold_shift_of_all_cells_V": {"mean": 0.03, "standard_error": 0.076, "cells": 126, "mean_from_the_stack_with_no_layer": 0.293}, "left_out_of_the_mean_because": "the gap was under 0.2 eV", "r2SCAN": {"vacuum_step_hafnia_less_silica_eV": -3.307, "slab_gap_eV": 0.034, "highest_filled_state_shares": {"Si": 0.05, "O": 0.95, "Hf": 0.0, "Ga": 0.0, "Be": 0.0}, "lowest_empty_state_shares": {"Si": 0.01, "O": 0.45, "Hf": 0.46, "Ga": 0.07, "Be": 0.01}, "threshold_shift_V": 1.455, "largest_force_left_eV_per_angstrom": 0.079, "dopants": {"Be": {"effective_coordination_number": 3.13, "oxygen_bond_angstrom": 1.563, "share_of_its_oxygens_on_Si": 0.18, "share_of_its_oxygens_on_Hf": 1.0}, "Ga": {"effective_coordination_number": 3.79, "oxygen_bond_angstrom": 1.854, "share_of_its_oxygens_on_Si": 0.57, "share_of_its_oxygens_on_Hf": 0.64}}, "Si_O_Si_bridges": 38, "oxygens_on_one_Si": 20, "O_O_bonds": 0}, "structure_from_the_learned_potentials": {"cell_angstrom": [10.5, 10.5, 28.0], "elements": "Si Si Si O O O O O Si O O O O O O O O O Si O Si O O O Si O O O O O Si O Si O O Si Si O Si Si Si O O O Si O O O Si O O Si O Si Si O O O O O O O O Si O O O Si Si O Si Si Hf O O Hf Hf O Hf O O O O O O Hf O Hf O Hf Hf O O Hf Hf O O O O Hf O O Hf O O O O Hf Hf Hf O Hf O O O O O Hf O O O O O Hf O Hf Hf O Hf O O O Hf O Hf O O O O O Hf O O O Ga O Be Ga O O O O O O O Ga O Ga Be Be O Be", "tags": "101000110010010110110100101010110101100011110110011011010001100101011000122122212221121222221212122211121121112211112121112121221111222221211121111111111111111111", "positions_angstrom": [[4.862, 8.764, 11.277], [5.356, 6.507, 5.847], [7.426, 2.488, 9.964], [4.18, 5.397, 5.686], [1.628, 4.806, 5.615], [1.114, 8.47, 7.781], [6.619, 3.676, 10.66], [6.765, 6.145, 10.899], [8.049, 5.33, 6.059], [6.78, 2.412, 8.512], [1.09, 9.688, 12.756], [6.089, 2.103, 5.995], [2.906, 4.525, 7.911], [0.165, 3.693, 15.031], [0.042, 10.028, 5.983], [1.524, 6.829, 16.652], [8.974, 2.512, 9.52], [6.75, 5.894, 5.254], [3.075, 5.548, 9.114], [5.494, 10.222, 11.578], [1.043, 8.726, 6.189], [5.313, 8.195, 9.838], [2.514, 9.02, 5.63], [9.442, 9.755, 8.315], [10.483, 1.955, 9.44], [4.476, 9.098, 7.534], [3.261, 8.74, 11.434], [7.927, 3.803, 6.568], [2.822, 0.99, 14.855], [8.487, 1.21, 6.764], [0.44, 4.672, 10.402], [10.236, 1.491, 13.874], [0.017, 8.71, 8.939], [9.124, 7.346, 12.184], [3.513, 2.834, 5.974], [9.473, 2.552, 14.838], [3.096, 10.103, 15.634], [0.571, 7.324, 5.529], [4.574, 1.642, 6.347], [4.758, 7.742, 8.367], [4.18, 4.499, 13.674], [2.778, 3.715, 13.573], [7.39, 1.416, 11.207], [5.016, 4.787, 12.359], [0.358, 5.767, 5.968], [10.497, 0.894, 10.675], [0.845, 8.949, 10.31], [5.62, 6.753, 7.43], [9.351, 6.058, 8.494], [0.904, 3.185, 9.958], [9.494, 5.008, 9.708], [4.083, 9.208, 5.953], [4.439, 5.147, 9.91], [10.397, 6.45, 12.628], [9.804, 0.37, 7.187], [9.571, 7.455, 9.248], [4.896, 7.964, 5.228], [0.142, 5.61, 7.589], [4.504, 1.344, 7.951], [4.466, 10.463, 16.584], [0.076, 4.959, 11.982], [0.369, 1.413, 7.891], [4.37, 0.25, 5.529], [5.694, 4.955, 10.894], [9.456, 5.36, 5.232], [1.741, 5.581, 10.043], [3.315, 7.041, 8.534], [1.671, 8.635, 11.67], [6.793, 0.37, 12.283], [8.207, 6.273, 7.38], [3.06, 4.377, 6.287], [7.349, 2.369, 6.976], [8.578, 7.474, 15.406], [9.931, 5.142, 22.716], [6.434, 7.948, 22.771], [7.871, 1.836, 18.025], [1.185, 9.1, 22.34], [9.933, 10.391, 22.717], [8.182, 3.849, 22.345], [5.553, 7.905, 12.523], [1.183, 7.63, 20.95], [1.181, 5.105, 20.758], [2.932, 5.142, 22.711], [7.116, 6.704, 14.178], [0.181, 4.257, 18.467], [2.933, 1.266, 21.241], [7.497, 3.877, 18.236], [8.185, 9.098, 22.344], [6.43, 2.699, 22.772], [6.432, 1.262, 21.246], [1.182, 3.85, 22.339], [8.18, 2.378, 20.958], [2.654, 6.373, 19.072], [2.934, 6.516, 21.241], [8.14, 8.75, 18.793], [4.691, 10.355, 20.759], [3.734, 9.0, 14.629], [2.934, 7.952, 22.767], [4.688, 5.106, 20.76], [4.683, 3.849, 22.342], [2.583, 3.756, 18.927], [3.386, 8.724, 18.621], [1.205, 2.325, 18.65], [8.184, 7.629, 20.955], [9.168, 1.786, 16.242], [6.563, 6.245, 19.123], [8.182, 5.102, 20.761], [2.056, 2.774, 15.164], [9.98, 0.187, 12.389], [1.497, 8.005, 18.228], [4.686, 7.63, 20.953], [9.931, 1.263, 21.244], [2.93, 1.102, 19.071], [6.046, 8.809, 18.714], [6.578, 1.73, 16.304], [4.844, 4.906, 17.999], [8.182, 10.353, 20.762], [5.198, 7.662, 14.581], [6.432, 5.14, 22.718], [9.803, 1.573, 18.978], [1.812, 9.612, 16.546], [8.121, 7.445, 17.344], [1.181, 10.355, 20.757], [9.013, 5.341, 18.238], [9.936, 7.951, 22.767], [4.573, 10.414, 18.69], [4.687, 9.1, 22.342], [1.181, 2.378, 20.95], [10.26, 10.441, 16.71], [9.62, 9.17, 15.36], [6.273, 1.165, 19.047], [10.337, 9.205, 18.291], [6.434, 6.513, 21.245], [4.684, 2.38, 20.952], [9.932, 6.514, 21.243], [6.433, 10.39, 22.72], [2.934, 10.392, 22.71], [5.118, 3.719, 14.731], [2.931, 2.702, 22.765], [8.212, 10.32, 17.577], [4.737, 7.041, 18.519], [6.297, 0.973, 13.786], [9.933, 2.701, 22.769], [1.162, 1.706, 16.789], [6.535, 2.677, 14.673], [4.524, 7.081, 16.524], [1.596, 4.952, 19.214], [6.159, 0.087, 15.614], [8.178, 3.258, 14.229], [9.165, 5.54, 16.276], [3.829, 6.004, 14.312], [2.862, 4.182, 16.389], [1.294, 7.192, 12.292], [10.168, 6.335, 14.25], [8.096, 9.944, 12.588], [7.345, 7.012, 12.328], [9.993, 6.827, 19.15], [3.002, 6.032, 16.004], [3.561, 4.146, 17.845], [10.147, 5.15, 15.203], [6.649, 8.886, 15.343], [6.232, 4.78, 18.572]]}, "structure_after_r2SCAN": {"cell_angstrom": [10.5, 10.5, 28.0], "elements": "Si Si Si O O O O O Si O O O O O O O O O Si O Si O O O Si O O O O O Si O Si O O Si Si O Si Si Si O O O Si O O O Si O O Si O Si Si O O O O O O O O Si O O O Si Si O Si Si Hf O O Hf Hf O Hf O O O O O O Hf O Hf O Hf Hf O O Hf Hf O O O O Hf O O Hf O O O O Hf Hf Hf O Hf O O O O O Hf O O O O O Hf O Hf Hf O Hf O O O Hf O Hf O O O O O Hf O O O Ga O Be Ga O O O O O O O Ga O Ga Be Be O Be", "tags": "101000110010010110110100101010110101100011110110011011010001100101011000122122212221121222221212122211121121112211112121112121221111222221211121111111111111111111", "positions_angstrom": [[4.932, 8.767, 11.224], [5.356, 6.507, 5.847], [7.475, 2.488, 9.928], [4.18, 5.397, 5.686], [1.628, 4.806, 5.615], [1.114, 8.47, 7.781], [6.705, 3.674, 10.667], [6.896, 6.162, 10.746], [8.049, 5.33, 6.059], [6.78, 2.412, 8.512], [1.215, 9.661, 12.745], [6.089, 2.103, 5.995], [2.906, 4.525, 7.911], [0.321, 3.619, 14.876], [0.042, 10.028, 5.983], [1.67, 6.79, 16.555], [9.02, 2.535, 9.496], [6.75, 5.894, 5.254], [3.12, 5.539, 9.1], [5.543, 10.228, 11.53], [1.043, 8.726, 6.189], [5.378, 8.176, 9.806], [2.514, 9.02, 5.63], [9.442, 9.755, 8.315], [10.521, 1.965, 9.415], [4.476, 9.098, 7.534], [3.336, 8.741, 11.37], [7.927, 3.803, 6.568], [2.99, 0.947, 14.701], [8.487, 1.21, 6.764], [0.495, 4.659, 10.363], [10.308, 1.39, 13.746], [0.017, 8.71, 8.939], [9.256, 7.35, 12.196], [3.513, 2.834, 5.974], [9.615, 2.487, 14.707], [3.271, 10.065, 15.484], [0.571, 7.324, 5.529], [4.574, 1.642, 6.347], [4.758, 7.742, 8.367], [4.333, 4.488, 13.559], [2.945, 3.684, 13.423], [7.473, 1.4, 11.161], [5.182, 4.887, 12.292], [0.358, 5.767, 5.968], [10.535, 0.897, 10.645], [0.821, 8.952, 10.339], [5.62, 6.753, 7.43], [9.351, 6.058, 8.494], [0.954, 3.176, 9.937], [9.534, 5.018, 9.717], [4.083, 9.208, 5.953], [4.511, 5.158, 9.867], [10.534, 6.426, 12.572], [9.804, 0.37, 7.187], [9.573, 7.456, 9.258], [4.896, 7.964, 5.228], [0.142, 5.61, 7.589], [4.504, 1.344, 7.951], [4.629, 10.43, 16.448], [0.154, 4.928, 11.956], [0.369, 1.413, 7.891], [4.37, 0.25, 5.529], [5.805, 4.981, 10.795], [9.456, 5.36, 5.232], [1.798, 5.57, 10.045], [3.315, 7.041, 8.534], [1.76, 8.622, 11.632], [6.871, 0.337, 12.197], [8.207, 6.273, 7.38], [3.06, 4.377, 6.287], [7.349, 2.369, 6.976], [8.747, 7.404, 15.245], [10.15, 5.051, 22.563], [6.653, 7.858, 22.619], [8.067, 1.771, 17.893], [1.403, 9.009, 22.188], [10.152, 10.301, 22.564], [8.4, 3.758, 22.192], [5.664, 7.886, 12.431], [1.402, 7.539, 20.797], [1.4, 5.014, 20.605], [3.15, 5.051, 22.559], [7.257, 6.641, 14.054], [0.385, 4.216, 18.329], [3.152, 1.175, 21.089], [7.696, 3.812, 18.09], [8.403, 9.008, 22.192], [6.648, 2.608, 22.62], [6.65, 1.172, 21.094], [1.401, 3.759, 22.187], [8.399, 2.287, 20.806], [2.849, 6.298, 18.924], [3.152, 6.425, 21.089], [8.36, 8.684, 18.648], [4.91, 10.264, 20.606], [3.92, 8.96, 14.497], [3.152, 7.861, 22.614], [4.907, 5.015, 20.607], [4.902, 3.759, 22.19], [2.802, 3.694, 18.773], [3.59, 8.659, 18.505], [1.414, 2.269, 18.496], [8.402, 7.538, 20.803], [9.349, 1.736, 16.13], [6.786, 6.166, 18.968], [8.4, 5.012, 20.609], [2.224, 2.729, 14.995], [10.056, 0.053, 12.287], [1.69, 7.97, 18.108], [4.904, 7.539, 20.801], [10.149, 1.173, 21.092], [3.138, 1.031, 18.929], [6.251, 8.734, 18.566], [6.746, 1.674, 16.21], [5.048, 4.85, 17.828], [8.4, 10.262, 20.61], [5.366, 7.602, 14.47], [6.651, 5.049, 22.566], [10.024, 1.508, 18.846], [2.001, 9.569, 16.414], [8.357, 7.389, 17.198], [1.4, 10.264, 20.605], [9.195, 5.292, 18.087], [10.154, 7.86, 22.615], [4.778, 10.341, 18.538], [4.905, 9.009, 22.19], [1.399, 2.288, 20.798], [10.444, 10.382, 16.554], [9.775, 9.117, 15.223], [6.479, 1.084, 18.918], [10.532, 9.154, 18.151], [6.653, 6.422, 21.093], [4.902, 2.289, 20.8], [10.15, 6.424, 21.091], [6.652, 10.299, 22.568], [3.153, 10.301, 22.558], [5.262, 3.687, 14.611], [3.149, 2.611, 22.613], [8.418, 10.265, 17.454], [4.944, 6.984, 18.38], [6.422, 0.938, 13.713], [10.152, 2.61, 22.617], [1.348, 1.664, 16.641], [6.676, 2.64, 14.589], [4.665, 7.044, 16.408], [1.806, 4.882, 19.05], [6.321, 0.037, 15.478], [8.316, 3.226, 14.149], [9.27, 5.415, 16.127], [3.956, 5.975, 14.213], [3.015, 4.132, 16.248], [1.425, 7.164, 12.237], [10.358, 6.294, 14.197], [8.136, 9.858, 12.49], [7.465, 6.999, 12.195], [10.192, 6.764, 19.013], [3.136, 5.993, 15.882], [3.764, 4.091, 17.674], [10.28, 5.059, 15.076], [6.811, 8.825, 15.255], [6.44, 4.72, 18.387]]}, "run_times": ["melt and quench of 2 cells with the learned potential PET-MAD, 64 runs (162 atoms): 2,162 to 5,181 s each on 4 vCPUs (AMD EPYC, Intel Xeon).", "r²SCAN relaxation, 127 runs (162 atoms): 99 to 544 s each on 16 vCPUs (AMD EPYC, Intel Xeon).", "HSE06 single point, 4 runs (162 atoms): 390 to 727 s each on 16 vCPUs (AMD EPYC, Intel Xeon)."]}